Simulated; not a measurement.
{"fragment": "Ta(HN(CH3)2)(NH)", "formula": "TaC2H8N2", "face": "ε-TaN(10-11)", "about": "Part of a network of reactions for the thermal atomic layer deposition of TaN on itself. The slab was cut from the crystal at rev-vdW-DF2's lattice (a = 5.210, c = 2.913 Å), and is 9.2 Å thick, with its lowest 58% of atoms held and N outermost. In rev-vdW-DF2 it had the lowest surface energy of 12 endings with the film's own formula, of 4 low-index faces that aren't polar, each in its smallest cell. In rev-vdW-DF2's tests of this slab with Cl, CO and an adatom, a finer k-mesh than the energies' moved an energy of adsorption by up to 0.02 eV (0.7%), a wider cell (where the site was the same) by 0.006 eV (0.3%), and more held layers by 0.03 eV (1.1%), where the percentages are of those energies' mean size. Vibrations are taken on a rigid slab, so by the reduced mass the stretch of a bond to one of its N, other than H's, can be a quarter or more too low. The film is taken to be this form of the crystal, though it may grow in another, or be amorphous.", "method": "Plane-wave PAW DFT. rev-vdW-DF2 made the structures and vibrations, from starts that learned potentials proposed, and r²SCAN+rVV10, optB88-vdW and RPBE are single points on those structures. optB88-vdW is close kin to rev-vdW-DF2, so their agreement shows little, and RPBE has no dispersion, so it binds large fragments too weakly. A star marks what is adsorbed. Each fragment is alone in its cell on a clean face, where a film that grows is crowded and rough. Energies are electronic, with no zero-point energy unless they say so. The slab is Ta48N48, with its lowest 56 atoms held, in a cell of 1.12 nm² by 27.5 Å, with a dipole correction. Its k-mesh is 2×2 shifted for structures and 3×3 shifted for energies, which are extrapolated from a Gaussian smearing of 0.2 eV. Each energy had a search for lower electronic states. rev-vdW-DF2's also tested for a magnet, and the other methods have spin only where it found one. Free molecules and solids were relaxed in rev-vdW-DF2 too, in cells and meshes of their own, and each method has one cutoff for them and the slab. Atoms count as bonded within 1.22 times the sum of their covalent radii plus 0.1 Å, and hollows of different stacking aren't told apart. Wavenumbers are with the slab held still, so by the reduced mass the stretch of a bond to one of its atoms is too low, by up to about half where that atom is much the lighter.", "search": "The learned potential PET-MAD relaxed 112 starts, which were made by docking it at random sites. It then tried 96 changes to the lowest. Another learned potential relaxed 144 more starts. DFT relaxed 5 of the proposed structures.", "known_errors": ["Against 9 binding energies of H, O and small molecules on Ru, Rh and Ir, derived from measurements, the mean absolute error was 0.33 eV (29% of the mean size) in rev-vdW-DF2, 0.49 (43%) in r²SCAN+rVV10, 0.33 (29%) in optB88-vdW and 0.29 (25%) in RPBE. In rev-vdW-DF2, all of them were too strong. RPBE's error is mostly that of NH₃ and two alkanes, which it binds too weakly or not at all. In rev-vdW-DF2, 7 differences between them of over 0.2 eV (0.61 on average) were 25% off, and 100% had the right sign. So rev-vdW-DF2 missed our pass mark (0.2 eV and 25%, with differences under 50% off and 85% right in sign). Trends between faces are barely tested. No measured case had a halogen, a precursor or a large ligand, or was on Mo or a compound.", "In all 26 whole reactions that were checked against tabulated enthalpies (of metal halides, carbonyls and RuO₄), all four methods put the way from the gaseous precursor to the film too far uphill, by a mean 1.6 to 1.9 eV a molecule (47% to 57% of the mean size). Their spread doesn't show this error, and how it's shared among the steps is unknown.", "A random 75 early fragments were searched again, about three times as hard and from another seed. In rev-vdW-DF2 that found a state over 0.1 eV lower (3% of a mean formation energy) in 6 of them, by at most 0.8 eV. The larger ones among them had had about 50 to 65 starts on PET-MAD, where later ones have 112."], "first_starts_that_became_something_else_on_PET-MAD": {"Ta(HN(CH3)2)* + NH*": 1}, "formation_energy_eV": {"reaction": "Ta(solid) + 2 CH4(g) + 2 NH3(g) → Ta(HN(CH3)2)(NH)* + 3 H2(g)", "rev-vdW-DF2": -0.37, "r²SCAN+rVV10": -0.31, "optB88-vdW": -0.6, "RPBE": 1.2, "range": "1.80 eV, 290% of their mean size (0.29 eV without RPBE)", "signs": "differ, but only by RPBE's"}, "in_rev-vdW-DF2": {"bonded": "Ta to 1 N and 4 Ta; N to 2 Ta", "bonds_to_the_slab_Å": {"Ta1–N(s)": [2.1], "Ta1–Ta(s)": [2.68, 2.88, 3.26, 3.27], "N12–Ta(s)": [2.17, 2.34]}, "own_bonds_Å": {"Ta1–N6": 2.26, "C2–N6": 1.48, "N6–C8": 1.48, "Ta1–N12": 2.01}, "bader_charge_e": -0.07, "bader_charges_e": {"Ta1": 1.03, "C2": 0.28, "N6": -1.05, "C8": 0.29, "N12": -1.49}, "work_function_eV": {"clean": 4.28, "with_it": 3.06}, "d_band_centre_of_the_bonded_atoms_when_clean_eV": 0.9, "largest_move_of_a_slab_atom_Å": 0.17, "wavenumbers_cm-1": "54 75 90 104 116 159 174 192 206 228 257 382 433 441 541 669 718 875 987 1000 1041 1096 1194 1224 1378 1389 1414 1432 1444 1449 1455 2922 2929 2993 2998 3015 3035 3087 3333", "poses_and_their_eV_above_it_on_the_structures_mesh": [["Ta to 1 N and 4 Ta; N to 2 Ta", 0.0], ["Ta to 1 N and 4 Ta; N to 2 Ta", 0.12], ["Ta to 2 N and 4 Ta; N to 1 Ta", 0.38], ["Ta to 2 N and 4 Ta; N to 1 Ta", 0.41], ["Ta to 2 N and 4 Ta; N to 2 Ta", 0.53]], "structure_Å": "Ta1 0.00 0.00 1.22; C2 2.16 1.48 3.01; H3 1.99 2.29 2.29; H4 3.18 1.56 3.42; H5 1.43 1.57 3.83; N6 1.96 0.17 2.33; H7 2.62 0.11 1.53; C8 2.26 -0.97 3.23; H9 2.15 -1.91 2.67; H10 1.55 -0.97 4.07; H11 3.28 -0.90 3.63; N12 -1.42 1.40 0.92; H13 -2.12 1.73 1.60; Ta(s) 0.86 0.27 -1.31; Ta(s) -2.59 0.25 -0.75; Ta(s) -0.51 -2.25 -0.50; Ta(s) -0.47 2.75 -0.48; N(s) 1.24 -1.29 0.14"}, "run_times": ["a search for a fragment's poses with the learned potential PET-MAD (109 atoms): 1,116 s on 16 vCPUs (Intel Xeon).", "relaxations with a learned potential, and not DFT (109 atoms): 18 s on one shared H100.", "rev-vdW-DF2 relaxation of a slab, 6 runs (96 to 109 atoms): 72 to 1,730 s each on 16 vCPUs (AMD EPYC, Intel Xeon).", "rev-vdW-DF2 single point on a slab, with a search for lower electronic states, 3 runs (96 to 109 atoms): 88 to 992 s each on 16 vCPUs (AMD EPYC, Intel Xeon).", "r²SCAN+rVV10 single point on a slab, with a search for lower electronic states, 2 runs (96 to 109 atoms): 280 to 609 s each on 16 vCPUs (AMD EPYC, Intel Xeon).", "optB88-vdW single point on a slab, with a search for lower electronic states, 2 runs (96 to 109 atoms): 127 to 155 s each on 16 vCPUs (Intel Xeon).", "RPBE single point on a slab, with a search for lower electronic states, 2 runs (96 to 109 atoms): 82 to 103 s each on 16 vCPUs (AMD EPYC, Intel Xeon).", "rev-vdW-DF2 force constants of an adsorbate by finite differences in the DFT code, 3 runs (109 atoms): 1,246 to 2,982 s each on 16 vCPUs (AMD EPYC, Intel Xeon)."]}